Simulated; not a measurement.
{"formula": "La4BiNTe", "space_group": "Cmcm", "property": "electric field gradients and quadrupole couplings", "method": {"name": "r²SCAN+rVV10", "program": "dft", "known_error": "In our tests on 74 crystals, none a known magnet or with a U, 83 quadrupole couplings lay typically 10% from the measured ones, but small ones can be far off, and in four salts with nearly degenerate d orbitals Fe's Mössbauer splittings were mostly 1.6 to 3 times too large."}, "notes": ["The gradients are for atoms at rest. Vzz is the tensor's principal value of largest size. A coupling is the size of eQVzz/h, for the isotope's tabulated quadrupole moment Q (Stone, IAEA, INDC(NDS)-0833, 2021, and for Bi arXiv:2503.19488). A site's number counts its element's sites in the structure's order. The gradients are calculated with harder PAW data than usual, which can change the gradients at elements other than Bi by about a tenth.", "Spin–orbit coupling is left out, which can move the gradients at and beside Bi and Te. In our tests it moved some heavy elements' by next to nothing, and Bi's in Bi₂Se₃ by over half.", "The gradients are those of the magnetic state, whose order, uneven filling of the orbitals or slight distortion can give a site a gradient or an asymmetry that the structure's symmetry forbids. Where it makes a site's atoms differ, the largest is given. An NQR line leaves out the hyperfine field of that order, which would split it."], "caution": "Some of these results are doubtful; see the notes after them.", "values": {"sites": {"La1": {"Vzz_1e21_V_per_m2": 3.17, "asymmetry": 0.87, "isotope": "139La", "quadrupole_coupling_size_MHz": 15.8, "highest_NQR_line_MHz": 3.1}, "La2": {"Vzz_1e21_V_per_m2": -18.1, "asymmetry": 0.29, "isotope": "139La", "quadrupole_coupling_size_MHz": 90.0, "highest_NQR_line_MHz": 19.1}, "La3": {"Vzz_1e21_V_per_m2": -29.4, "asymmetry": 0.48, "isotope": "139La", "quadrupole_coupling_size_MHz": 146, "highest_NQR_line_MHz": 30.6}, "Bi": {"Vzz_1e21_V_per_m2": -11.4, "asymmetry": 0.02, "Vzz_axis": "along c (towards a neighbouring La)", "isotope": "209Bi", "quadrupole_coupling_size_MHz": 116, "highest_NQR_line_MHz": 19.4}, "N": {"Vzz_1e21_V_per_m2": -0.09, "asymmetry": 0.99, "isotope": "14N", "quadrupole_coupling_size_MHz": 0.046, "highest_NQR_line_MHz": 0.046}, "Te": {"Vzz_1e21_V_per_m2": -8.01, "asymmetry": 0.19}}}, "structure": {"cell": {"a": 6.656, "b": 18.408, "c": 6.721}, "sites": [["La", "4c", 0, 0.0696, 0.25], ["La", "4c", 0, 0.4201, 0.25], ["La", "8d", 0.25, 0.25, 0], ["Bi", "4c", 0, 0.6096, 0.25], ["N", "4c", 0, 0.2982, 0.25], ["Te", "4c", 0, 0.8894, 0.25]], "relaxed_in": "r²SCAN+rVV10", "starting_structure": "a calculated one from the Alexandria database"}, "ground_state": {"method": "r²SCAN+rVV10", "program": "dft", "energy_above_hull_meV_per_atom": 85, "magnetic_order": "antiferromagnetic"}, "notes_on_the_results": {"notes": ["By Löwdin's projections, Bi's p orbital along the axis of Vzz holds 1.29 electrons, and the two across it 1.26 each on average. These counts move charge from anions to cations, so they compare only between sites with like neighbours, and to about 0.03 electron. In our tests an imbalance of under 0.2 electron followed the gradient poorly.", "At La1, La2, La3, N and Te, a coarser mesh of k-points may change the gradient by up to a quarter, or by 0.04 × 10²¹ V/m² where it is small.", "Where the asymmetry is near 1, Vzz's sign and axis say little.", "The remaining notes are on the crystal's structure and ground state.", "Only some starts reach its moments, and DFT often gives such a metal moments that the real one lacks, so this one's may not be real.", "Against the structure on which the magnetic orders were first compared, the lowest one's relaxation strains the crystal by up to 1.0% and shifts atoms by up to 0.07 Å."]}, "run_times": {"this_property": ["r²SCAN+rVV10 single point with electric field gradients, 2 runs (28 atoms, spin-polarised, 800 eV cutoff): 3.2 min (72 k-points) and 11 min (128 k-points) on 16 vCPUs.", "r²SCAN+rVV10 single point (28 atoms, 120 k-points, spin-polarised): 3.6 min on 16 vCPUs (Intel Xeon).", "Together these used 4.7 vCPU-hours."]}}